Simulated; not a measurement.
{"property": "core-level binding energies and their shifts (XPS)", "surface": "β-Si₃N₄(0001) with 6.0 NH₂ and 6.0 NH per nm²", "species": "Htfac (trifluoroacetylacetone (enol)), after a reaction on the surface. It is split into C5H4F3O2 (with no bond to the surface) and H (bonded to the surface's N). Within the adsorbate 1 O–H bond opened.", "series": ["Core levels of the products of the adsorption of the β-diketones on β-Si₃N₄(0001) with 6.0 NH₂ and 6.0 NH per nm², changing the end groups", "Core levels of the products of the adsorption of Htfac on the metals, nitrides and oxides that meet in selective deposition, changing the surface"], "slab": "The slab was cut from the bulk crystal, with five atomic planes. Its lowest layers are held at the bulk's places, and their cut bonds are capped with H. Its top was annealed with the learned potential PET-MAD-S 1.6, and r²SCAN+rVV10 then chose among several forms. Here its cell has 45 Si, 69 N, 50 H, 5 C, 2 O and 3 F in all, on 1.50 nm², which makes 0.67 of the added species per nm². The crystal's own narrow channels run straight through the slab, to its held back.", "definition": "A binding energy is the energy that takes one electron out of that atom's core shell, with the other electrons relaxed and the nuclei held, as in the main line of an X-ray photoelectron spectrum (XPS). It counts from the clean face's vacuum level, with the substrate's own lines held where they are on the clean face, as spectra are aligned in practice. A measured spectrum counts from the sample's Fermi level, and so lies several eV lower, so it's the distances between the lines here, the substrate's included, that compare with one. A shift is this line less the other, so that a positive one is a higher binding energy. Its initial-state part is the change in the depth of the shell's Kohn–Sham level without a hole, and its final-state part is the rest, which is negative where the hole is better screened. Satellites, multiplets and vibrations are left out.", "method": "Plane-wave PAW DFT in VASP 6.6.1, in r²SCAN, HSE06 and PBEsol, all on that one structure, with a cutoff of 450 eV, real-space projectors, Gaussian smearing of 0.05 eV, the Γ point, and the Coulomb kernel cut off across the vacuum. The PAW files are Si_GW, N_GW, H, C, O and F. Each energy is the difference of two self-consistent total energies, with and without the hole (ΔSCF). The hole is spherical and has no spin, and the rest of the core is frozen. The runs have no spin. The electron leaves the slab. Our own classical correction turns the thin slab, with a hole in every cell, into a thick solid with one hole. It treats the hole as a charge in a layered dielectric (after Komsa and Pasquarello, Phys. Rev. Lett. 110, 095505, 2013), whose permittivity is the slab's own answer to a field in r²SCAN. With a hole the bands' fillings are held, with few or no empty bands, so VASP's warnings of too few bands and of their order are expected. The energy is minimised until a step gains under 3 meV, or for at most 16 steps (twice, if those still gain over 30), in PBEsol from the ground state's orbitals, and then in each other functional from the last one's. That aims at the state which grows out of the ground state, though where the hole pulls an empty level down, electrons can drift into it. Charges are Bader's, from critic2, and count the hole's own. They're only a rough guide to a shift, since a hole makes its atom's basin swell, and the border between two atoms of one element moves easily. So a species' gain of Bader electrons overstates what the hole draws from the slab, most of all where its atom is bonded to the surface. A bond here is a distance within about 0.4 Å of the sum of two covalent radii.", "scale": "The calculation gives only differences, so each functional is made to match one measured line of each element, which no shift depends on: F 1s at 694.31 eV in HF gas (as given by Beach, 1985); O 1s at 539.9 eV in H2O gas (as given by Ozaki et al., 2016); C 1s at 290.84 eV in CH4 gas (as given by Wang and Chong, 2025); N 1s at 405.52 eV in NH3 gas (as given by Jana and Herbert, 2023); Si 2p3/2 at 107.1 eV in SiH4 gas (our estimate from the 107.3 eV that Ozaki et al., 2016 give for Si 2p, which we take for the doublet's centre).", "known_errors": "Our lab check was on OH, water and small molecules on oxides, half of them on TiO₂. r²SCAN missed 14 measured shifts between two lines of one element in one sample by 0.30 eV on average, or 11% of their mean size (HSE06 by 0.31 eV and PBEsol by 0.29 eV), and by 1.1 at most, and had the right sign in 14 of the 14 of 0.2 eV or more. It missed 4 distances between lines of unlike elements by 0.34 eV on average, or 0.16% (HSE06 by 0.26 eV and PBEsol by 0.53 eV), and by 0.5 at most. That met our own marks. It had no case like this one, with such a species on this sort of substrate, so these values' errors may be larger. On the molecules by which we chose the PAW files, r²SCAN's shifts differed on average from those of all-electron PySCF, whose whole core relaxes, by 0.03 eV for F (3%; 8 molecules; 0.01 eV in the final-state part alone), 0.03 eV for O (2%; 8 molecules; 0.05 eV in the final-state part alone), 0.05 eV for C (1%; 10 molecules; 0.03 eV in the final-state part alone), 0.04 eV for N (1%; 8 molecules; 0.02 eV in the final-state part alone) and 0.18 eV for Si (7%; 6 molecules; 0.11 eV in the final-state part alone). In tests on a few insulators and semiconductors, a line moved by 0.03 eV on average and 0.16 at most with the holes twice as far apart, at the same coverage (21 holes, in PBEsol); by 0.03 eV on average and 0.10 at most with a thicker slab (9 holes, in PBEsol); by 0.01 eV on average and 0.08 at most with a finer k-mesh (15 holes, in PBEsol); by 0.03 eV on average and 0.13 at most with a cutoff of 600 eV and exact projectors (9 holes, in r²SCAN). Between our thin slabs of one compound, the distance of the substrate's own lines from each other varies by up to about 0.4 eV (0.7 in SrTiO₃). No shift of a surface species from a free molecule was checked against measurements, and such a one also has the error of the face's vacuum level. The lines are for this coverage, and include the field of the species in the other cells. In three PBEsol tests outside metals, a quarter of the coverage moved a line by 0.14 to 0.37 eV, or 14 to 27% of the species' change to the vacuum level. A line also depends on its structure: bonds 0.02 Å shorter moved one molecule's Hf 4f by 0.22 eV.", "substrate": {"about": "Its own lines are of a hole on one atom near the clean slab's middle, which is only 4 Å under its outermost atoms, moved by their initial-state shifts to the mean of that element's atoms there.", "binding_energy_eV": {"Si 2p3/2": {"r²SCAN": 104.67, "HSE06": 104.68, "PBEsol": 104.55}, "N 1s": {"r²SCAN": 400.42, "HSE06": 400.44, "PBEsol": 400.55}}, "standard_deviation_of_those_atoms'_levels_in_r²SCAN_eV": {"Si": 0.05, "N": 0.1}, "electronic_permittivity_in_the_slab's_middle_in_r²SCAN": 4.1, "change_of_the_vacuum_level_from_the_clean_face's_in_r²SCAN_eV": 0.76}, "lines": [{"line": "F 1s", "atom": "F1", "which_is": "F in C5H4F3O2 (which has no bond to the surface), bonded to C", "atoms_like_it_with_itself": 3, "bond_lengths_ang": {"C": [1.36]}, "height_over_the_clean_face's_outermost_heavy_atom_ang": 2.3, "binding_energy_eV": {"r²SCAN": 691.83, "HSE06": 691.84, "PBEsol": 691.79}, "shifts": [{"from": "free Htfac's F bonded to C", "eV": {"r²SCAN": -2.14, "HSE06": -2.17, "PBEsol": -2.16}, "initial-state_part_in_r²SCAN_eV": -1.06, "final-state_part_in_r²SCAN_eV": -1.08}], "in_r²SCAN": {"bader_charge_without_and_with_the_hole_e": [-0.68, 0.05], "species'_gain_of_bader_electrons_with_the_hole": 0.05, "range_of_the_like_atoms'_initial-state_shifts_from_this_one_eV": [-0.01, 0.05], "correction_for_the_hole's_images_already_included_eV": 2.52}}, {"line": "O 1s", "atom": "O2", "which_is": "O in C5H4F3O2 (which has no bond to the surface), bonded to C", "atoms_like_it_with_itself": 2, "bond_lengths_ang": {"C": [1.25]}, "hydrogen_bonds": ["accepted from N, 1.65 Å from the H", "accepted from N, 2.08 Å from the H"], "height_over_the_clean_face's_outermost_heavy_atom_ang": 2.0, "binding_energy_eV": {"r²SCAN": 534.99, "HSE06": 534.9, "PBEsol": 535.08}, "shifts": [{"from": "free Htfac's O bonded to C", "eV": {"r²SCAN": -3.04, "HSE06": -3.1, "PBEsol": -3.03}, "initial-state_part_in_r²SCAN_eV": -1.97, "final-state_part_in_r²SCAN_eV": -1.07}], "in_r²SCAN": {"bader_charge_without_and_with_the_hole_e": [-1.23, -0.73], "species'_gain_of_bader_electrons_with_the_hole": 0.1, "range_of_the_like_atoms'_initial-state_shifts_from_this_one_eV": [0.0, 0.06], "correction_for_the_hole's_images_already_included_eV": 2.48}}, {"line": "C 1s", "atom": "C3", "which_is": "C in C5H4F3O2 (which has no bond to the surface), bonded to O and 2 C", "atoms_like_it_with_itself": 2, "bond_lengths_ang": {"O": [1.25], "C": [1.42, 1.51]}, "height_over_the_clean_face's_outermost_heavy_atom_ang": 3.0, "binding_energy_eV": {"r²SCAN": 290.82, "HSE06": 291.0, "PBEsol": 290.78}, "shifts": [{"from": "free Htfac's C bonded to O and 2 C (the mean of 2 such atoms, at 293.65 eV in r²SCAN)", "eV": {"r²SCAN": -2.83, "HSE06": -2.85, "PBEsol": -2.81}, "initial-state_part_in_r²SCAN_eV": -1.81, "final-state_part_in_r²SCAN_eV": -1.02}], "in_r²SCAN": {"bader_charge_without_and_with_the_hole_e": [0.84, -0.29], "species'_gain_of_bader_electrons_with_the_hole": 0.09, "range_of_the_like_atoms'_initial-state_shifts_from_this_one_eV": [0.0, 0.09], "correction_for_the_hole's_images_already_included_eV": 2.54}}, {"line": "C 1s", "atom": "C4", "which_is": "C in C5H4F3O2 (which has no bond to the surface), bonded to 3 F and C", "atoms_like_it_with_itself": 1, "bond_lengths_ang": {"F": [1.34, 1.35, 1.36], "C": [1.55]}, "height_over_the_clean_face's_outermost_heavy_atom_ang": 3.1, "doubt": "Its energy was slow to settle, probably as electrons drifted into a level that the hole pulls down. So every functional's value may include some or all of that transfer, and a measured line may be split, or lie higher. ", "binding_energy_eV": {"r²SCAN": 296.03, "HSE06": 296.31, "PBEsol": 295.85}, "shifts": [{"from": "free Htfac's C bonded to 3 F and C", "eV": {"r²SCAN": -2.19, "HSE06": -2.19, "PBEsol": -2.18}, "initial-state_part_in_r²SCAN_eV": -1.23, "final-state_part_in_r²SCAN_eV": -0.96}], "in_r²SCAN": {"bader_charge_without_and_with_the_hole_e": [1.78, 0.89], "species'_gain_of_bader_electrons_with_the_hole": 0.06, "correction_for_the_hole's_images_already_included_eV": 2.56}}, {"line": "C 1s", "atom": "C5", "which_is": "C in C5H4F3O2 (which has no bond to the surface), bonded to H and 2 C", "atoms_like_it_with_itself": 1, "bond_lengths_ang": {"H": [1.08], "C": [1.4, 1.42]}, "height_over_the_clean_face's_outermost_heavy_atom_ang": 3.3, "binding_energy_eV": {"r²SCAN": 288.08, "HSE06": 288.05, "PBEsol": 288.16}, "shifts": [{"from": "free Htfac's C bonded to H and 2 C", "eV": {"r²SCAN": -2.85, "HSE06": -2.89, "PBEsol": -2.83}, "initial-state_part_in_r²SCAN_eV": -1.8, "final-state_part_in_r²SCAN_eV": -1.05}], "in_r²SCAN": {"bader_charge_without_and_with_the_hole_e": [0.06, -1.23], "species'_gain_of_bader_electrons_with_the_hole": 0.08, "correction_for_the_hole's_images_already_included_eV": 2.55}}, {"line": "C 1s", "atom": "C6", "which_is": "C in C5H4F3O2 (which has no bond to the surface), bonded to 3 H and C", "atoms_like_it_with_itself": 1, "bond_lengths_ang": {"H": [1.09, 1.09, 1.09], "C": [1.51]}, "height_over_the_clean_face's_outermost_heavy_atom_ang": 3.9, "binding_energy_eV": {"r²SCAN": 289.1, "HSE06": 289.14, "PBEsol": 289.09}, "shifts": [{"from": "free Htfac's C bonded to 3 H and C", "eV": {"r²SCAN": -2.62, "HSE06": -2.61, "PBEsol": -2.6}, "initial-state_part_in_r²SCAN_eV": -1.7, "final-state_part_in_r²SCAN_eV": -0.92}], "in_r²SCAN": {"bader_charge_without_and_with_the_hole_e": [0.06, -1.08], "species'_gain_of_bader_electrons_with_the_hole": 0.06, "correction_for_the_hole's_images_already_included_eV": 2.65}}, {"line": "N 1s", "atom": "N7", "which_is": "surface N bonded to 3 H and Si", "atoms_like_it_with_itself": 1, "bond_lengths_ang": {"H": [1.02, 1.03, 1.05], "Si": [1.82]}, "hydrogen_bonds": ["donated to O, 1.83 Å from the H", "donated to N, 2.08 Å from the H", "donated to O, 1.65 Å from the H"], "height_over_the_clean_face's_outermost_heavy_atom_ang": 0.0, "binding_energy_eV": {"r²SCAN": 404.01, "HSE06": 404.07, "PBEsol": 403.89}, "shifts": [{"from": "the substrate's own line", "eV": {"r²SCAN": 3.59, "HSE06": 3.63, "PBEsol": 3.34}, "initial-state_part_in_r²SCAN_eV": 2.54, "final-state_part_in_r²SCAN_eV": 1.05}], "in_r²SCAN": {"bader_charge_without_and_with_the_hole_e": [-1.58, -1.5], "correction_for_the_hole's_images_already_included_eV": 2.19}}], "agreement_of_the_functionals": {"shifts_whose_sign_they_agree_on": 7, "shifts_whose_sign_they_disagree_on": 0, "their_mean_span": "0.07 eV, or 3% of the shifts' mean size"}, "clean_face's_top_atoms'_binding_energies_in_r²SCAN_eV": ["N bonded to 2 H and Si, 0.0 Å deep: 402.16", "N bonded to H and 2 Si, 1.5 Å deep: 400.95", "N bonded to 3 Si, 1.2 Å deep: 400.59", "N bonded to 3 Si, 2.9 Å deep: 400.64"], "structure": {"about": "In Å, with z along the outward normal. The atoms with lines are numbered, and the rest of the species and the slab's nearest atoms follow.", "cell_ang": [[13.158, 0.0, 0.0], [-6.579, 11.395, 0.0], [0.0, 0.0, 24.0]], "atoms": ["F1 0.00 0.00 0.00", "O2 -5.14 -0.58 -0.26", "C3 -4.54 -0.04 0.70", "C4 -0.75 -0.77 0.84", "C5 -3.17 -0.17 1.02", "C6 -5.37 0.86 1.59", "N7 -4.45 -2.23 -2.25", "C -2.19 -0.87 0.30", "O -2.26 -1.53 -0.76", "F -0.63 -0.23 2.06", "F -0.16 -1.97 0.88", "H -6.26 0.32 1.90", "H -4.83 1.22 2.46", "H -5.71 1.72 1.00", "H -2.83 0.34 1.90", "H -4.77 -3.20 -2.34", "H -3.47 -2.22 -1.95", "H -4.87 -1.71 -1.43", "Si -4.83 -1.31 -3.76", "H -5.86 0.96 -1.47", "H -1.74 -1.62 -2.91", "H -0.16 -1.53 -1.92", "H -2.54 1.06 -1.44", "H 0.83 -2.76 -1.47", "N -6.52 -1.16 -3.76", "H -1.08 1.53 -2.07", "N -4.17 0.24 -3.54", "N -4.19 -4.63 -3.75", "H -3.40 -4.75 -3.11", "N -4.40 -2.20 -5.16", "H 1.97 0.68 -2.10", "N -6.20 1.49 -2.27", "N -1.79 -1.10 -3.77", "H -6.85 -0.46 -3.09", "N 0.39 -2.30 -2.26", "H -7.67 -2.19 -2.08", "N -2.05 1.38 -2.27", "H -6.89 2.18 -2.04", "Si -3.69 -3.78 -5.15"]}, "run_times": ["the ground state of a slab in VASP, in PBEsol and then r²SCAN and then HSE06, with its answer to a field (174 atoms): 2,081 s on 16 vCPUs (Intel Xeon).", "a core hole of a slab in VASP, in PBEsol and then r²SCAN and then HSE06, 7 runs (174 atoms): 714 to 1,198 s each on 16 vCPUs (AMD EPYC, Intel Xeon)."]}